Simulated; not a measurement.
{"formula": "BaSr2CoO5", "space_group": "I4/mcm", "property": "band gap", "method": {"name": "HSE06, without phonons or spin–orbit coupling", "program": "dft", "known_error": "In our tests on 44 magnetic insulators of 3d metals, HSE06 missed the measured gap, mostly an edge of absorption, by 0.7 eV on average, and was usually too wide."}, "notes": ["Whether the gap is direct is judged in the zone of the magnetic cell, which is twice as large as the crystal's primitive cell and folds its bands.", "The remaining notes are on the crystal's structure and ground state.", "r²SCAN+U can choose the wrong magnetic order, or give one to a crystal that really has none."], "structure": {"cell": {"a": 6.99, "c": 11.319}, "sites": [["Ba", "4a", 0, 0, 0.25], ["Sr", "8h", 0.1769, 0.6769, 0], ["Co", "4b", 0, 0.5, 0.25], ["O", "4c", 0, 0, 0], ["O", "16l", 0.1397, 0.6397, 0.3506]], "relaxed_in": "r²SCAN+U (U = 2.3 eV on Co)", "starting_structure": "a calculated one from the Alexandria database"}, "values": {"band_gap_eV": 1.82, "gap_type": "direct", "least_direct_gap_eV": 1.82, "sizes_of_the_largest_moments_within_atomic_spheres_μB": {"Co": 3.04, "O": 0.37}}, "ground_state": {"method": "r²SCAN+U", "program": "dft", "energy_above_hull_meV_per_atom": 0, "band_gap_eV": 0.74, "magnetic_order": "antiferromagnetic"}, "run_times": {"this_property": ["HSE06 single point with band energies (36 atoms, 18 k-points, bands at 4 k-points, spin-polarised): 60 s on 32 vCPUs (AMD EPYC)."]}}